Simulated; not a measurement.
{"formula": "MnInZrTe3", "space_group": "Cmcm", "property": "Bader charges", "method": {"name": "r²SCAN+rVV10, with Bader's analysis of the density", "program": "our DFT code", "known_error": "In our tests on over 100 crystals, our DFT code's and VASP's mean charges of an element differed by 0.01 e in the median, and by about 0.3 e at most, in perchlorates, where our DFT code's match a calculation with all the electrons."}, "notes": ["A Bader charge is not an oxidation state: in a salt it's usually smaller, and in an alloy it also counts how the atoms share the space.", "Our own script averages the atoms' charges, and gives any maximum of the density on a bond between two like atoms of a non-metal or metalloid to those atoms.", "Electrons between the atoms, as in an electride, count as an atom's unless the density has a maximum there.", "The values leave out spin–orbit coupling.", "The remaining notes are on the crystal's structure and ground state.", "r²SCAN+rVV10 can give a metal moments that are too large, or that the real one lacks, and can choose the wrong order."], "caution": "The crystal's structure or ground state is in some doubt; see the notes after the results.", "structure": {"cell": {"a": 4.107, "b": 14.991, "c": 10.909}, "sites": [["Mn", "4c", 0, 0.4576, 0.25], ["In", "4c", 0, 0.7563, 0.25], ["Zr", "4a", 0, 0, 0], ["Te", "4c", 0, 0.0752, 0.25], ["Te", "8f", 0, 0.3619, 0.0446]], "relaxed_in": "r²SCAN+rVV10", "starting_structure": "a calculated one from the Open Quantum Materials Database"}, "values": {"mean_charges_e": {"Mn": 0.76, "In": 0.58, "Zr": 1.63, "Te": -0.99}, "mean_basin_volumes_Å3": {"Mn": 14.7, "In": 27.1, "Zr": 15.9, "Te": 36.7}}, "ground_state": {"method": "r²SCAN+rVV10", "program": "our DFT code", "energy_above_hull_meV_per_atom": 58, "magnetic_order": "antiferromagnetic", "kind_of_order_is_decided_in_this_method": false}, "notes_on_the_results": {"notes": ["The remaining notes are on the crystal's structure and ground state.", "The magnetic order is undecided, since the lowest states are too close to rank with confidence."]}, "run_times": {"this_property": ["Our DFT code, r²SCAN+rVV10 single point with Bader charges (24 atoms, 144 k-points, spin-polarised): 2.3 min on 16 vCPUs (AMD EPYC)."]}}